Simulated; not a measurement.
{"formula": "Li5Mn3(PO4)4", "space_group": "Pm", "property": "magnetic ground state among collinear orders", "method": {"name": "r²SCAN+U (U = 1.7 eV on Mn)", "program": "dft", "known_error": "On oxides and halides with a U in our tests, it told rightly whether a magnet has a net moment or is an antiferromagnet in 158 of 184, missed measured ordered moments by 0.3 μB on average, and gave an order to 10 of 11 that really have none. Its competing phases and elements may have used any of our builds. Put on one zero, their energies agreed within 0.13 meV per atom in nine of ten, but about one magnetic run in fifty ended in another state."}, "notes": ["The moments are spins alone, and a site's is that within a sphere whose radius is about 0.4 of its atom's shortest bond.", "A label such as Mn1 counts that element's sites, in the structure's order.", "The polarisation is averaged over about 0.1 eV."], "caution": "Some of these results are doubtful; see the notes after them.", "structure": {"cell": {"a": 4.711, "b": 5.912, "c": 10.409, "beta": 90.8}, "sites": [["Li", "1a", 0, 0, 0], ["Li", "2c", 0.0176, 0.2428, 0.7334], ["Li", "2c", 0.5086, 0.2429, 0.2127], ["Mn", "1a", 0.5229, 0, 0.5027], ["Mn", "1b", 0.0294, 0.5, 0.442], ["Mn", "1b", 0.5195, 0.5, 0.9452], ["P", "1a", 0.0936, 0, 0.3092], ["P", "1a", 0.4449, 0, 0.818], ["P", "1b", 0.6056, 0.5, 0.6304], ["P", "1b", 0.9265, 0.5, 0.1248], ["O", "1a", 0.2118, 0, 0.1739], ["O", "1a", 0.3069, 0, 0.6816], ["O", "1a", 0.7659, 0, 0.8163], ["O", "1a", 0.7709, 0, 0.3157], ["O", "1b", 0.2482, 0.5, 0.1231], ["O", "1b", 0.2839, 0.5, 0.6268], ["O", "1b", 0.7373, 0.5, 0.7664], ["O", "1b", 0.8038, 0.5, 0.2608], ["O", "2c", 0.2312, 0.2049, 0.383], ["O", "2c", 0.3165, 0.2119, 0.8861], ["O", "2c", 0.7379, 0.2946, 0.5583], ["O", "2c", 0.7856, 0.2976, 0.0509]], "relaxed_in": "r²SCAN+U (U = 1.7 eV on Mn)", "starting_structure": "a calculated one from the Materials Project"}, "values": {"magnetic_order": "ferromagnetic", "kind_of_order_is_decided_in_this_method": false, "net_moment_μB_per_formula_unit": 14.0, "magnetisation_T": 0.56, "site_moments_μB": {"Mn1": 4.14, "Mn2": 4.14, "Mn3": 3.77, "O7": 0.04}, "spin_polarisation_at_fermi_level_percent": 100, "whole_band_gap_of_the_insulating_spin_eV": 5.19, "list_of_orders": [{"order": "parallel spins", "energy_meV_per_magnetic_atom": 0}, {"order": "spins opposed in none of the Mn1–Mn2 pairs at 3.81 Å, none at 3.86 Å, none of the Mn1–Mn3 pairs at 5.47 Å and all of the Mn2–Mn3 pairs at 5.67 Å", "energy_meV_per_magnetic_atom": 0.3}, {"order": "spins opposed in none of the Mn1–Mn2 pairs at 3.81 Å, none at 3.86 Å, all of the Mn1–Mn3 pairs at 5.47 Å and none of the Mn2–Mn3 pairs at 5.67 Å", "energy_meV_per_magnetic_atom": 0.3}, {"order": "spins opposed in all of the Mn1–Mn2 pairs at 3.81 Å, none at 3.86 Å, none of the Mn1–Mn3 pairs at 5.47 Å and none of the Mn2–Mn3 pairs at 5.67 Å", "energy_meV_per_magnetic_atom": 9.4}]}, "ground_state": {"method": "r²SCAN+U", "program": "dft", "energy_above_hull_meV_per_atom": 16}, "notes_on_the_results": {"notes": ["By their coarse meshes of k-points, the list's energies can be several meV off.", "The magnetic order is undecided, since the lowest states are too close to rank with confidence. One of them has opposed spins and no net moment, and the values are for another.", "This is the lowest state found from 25 collinear starts. The list's distances and energies, per Mn, are from rougher runs with fewer k-points, on the structure relaxed from parallel spins. The list leaves out further states, from +0.6 up.", "The electrons with a U may settle in several states, and this is the lowest that a search found in this cell.", "The ground state's Fermi level lies about 0.3 eV below a gap of about 3.2 eV, with 1 hole between them for every 28 atoms. A functional without exact exchange, or a high symmetry, can spread out a carrier that the real crystal traps. It is a half-metal, with its gap in the minority spin.", "The crystal comes out as a metal with its U, which suits insulators: a U favours moments, and an order of charges or orbitals that would open a gap can be missed."]}}